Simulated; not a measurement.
{"formula": "CaIrSi", "space_group": "P4/nmm", "property": "Mössbauer parameters", "of": {"nucleus": "193Ir"}, "method": {"name": "r²SCAN", "program": "dft", "known_error": "These runs use's own PAW data, which differ from the ground state's."}, "notes": ["Spin–orbit coupling is left out, which can move the gradients at and beside Ir. In our tests it moved some heavy elements' by next to nothing, and Bi's in Bi₂Se₃ by over half."], "structure": {"origin_choice": 2, "cell": {"a": 4.11, "c": 6.986}, "sites": [["Ca", "2c", 0.25, 0.25, 0.3305], ["Ir", "2a", 0.75, 0.25, 0], ["Si", "2c", 0.25, 0.25, 0.8161]], "relaxed_in": "r²SCAN", "starting_structure": "a calculated one from the Alexandria database"}, "values": {"sites": {"Ir": {"isomer_shift_mm_per_s": 0.03, "quadrupole_splitting_mm_per_s": 1.1, "Vzz_1e21_V_per_m2": 7.12, "asymmetry": 0, "Vzz_axis": "along c"}}}, "ground_state": {"method": "r²SCAN", "program": "dft", "energy_above_hull_meV_per_atom": 34, "magnetic_order": "none"}, "notes_on_the_results": {"notes": ["The parameters are for atoms at rest. Velocities are for the γ ray of 73 keV. The splitting has the sign of eQVzz, for the ground level's tabulated quadrupole moment Q of +751 mb (Stone, IAEA, INDC(NDS)-0833, 2021).", "By Löwdin's projections in the DFT code, Ir's d orbitals hold 8.12 electrons, and dxy + dx²−y² − (dxz + dyz)/2 − dz² is −0.20, with z along the axis of Vzz. These counts move charge from anions to cations, so they compare only between sites with like neighbours, and to about 0.03 electron. A positive imbalance makes Vzz more positive, but uneven p orbitals, which aren't counted, often outweigh it.", "The isomer shift is against Ir metal, from the density at the nucleus by a straight line that is fitted to the measured shifts of 7 sites. So few sites make the known error itself unsure, and five of them are complex ions, which we calculated in salts of our own choice."]}, "run_times": {"this_property": ["r²SCAN single point with electric field gradients (6 atoms, 3,136 k-points): 25 s on 4 vCPUs (Intel Xeon).", "r²SCAN single point with electric field gradients on a coarser k-mesh as a check (6 atoms, 1,536 k-points): 16 s on 4 vCPUs (Intel Xeon).", "r²SCAN single point (6 atoms, 720 k-points): 10 s on 4 vCPUs (AMD EPYC).", "Together these used 3.4 vCPU-minutes."]}}